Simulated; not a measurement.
{"formula": "CaSb4Te7", "space_group": "P-3m1", "property": "large polarons", "method": {"name": "r²SCAN+rVV10, by Fröhlich's model and Feynman's solution of it, from the band masses, the Born charges and the vibrations at Γ, with the response to a field in r²SCAN", "program": "dft", "known_error": "In our tests on six simple semiconductors and halides, the electrons' coupling lay within 20% of the value that follows from measurements in five (listed by Devreese, arXiv:cond-mat/0004497) and was half of it in CuCl (whose measured phonon we took from memory), and holes, edges of d or f bands and compounds of Pb, Bi or Po weren't tested."}, "notes": ["Spin–orbit coupling is left out. Where an edge is made of the levels of Sb or Te, other than s levels, it can change that carrier's mass severalfold, and the other values change with the mass.", "Masses are in electron masses, at the polar phonons' energy from each band edge, and α is the Fröhlich coupling. The model leaves out short-range forces, which can trap a carrier whatever its α.", "The remaining notes are on the crystal's structure and ground state.", "Without spin–orbit coupling, a narrow gap in r²SCAN+rVV10 of a compound of Sb, Te, Hg or Tl can be too wide as well as too narrow.", "With spin–orbit coupling a gap in r²SCAN+rVV10 is usually too narrow, so it needn't be nearer the real one than the gap without."], "caution": "Some of these results are doubtful; see the notes after them.", "structure": {"cell": {"a": 4.317, "c": 24.433}, "sites": [["Ca", "1a", 0, 0, 0], ["Sb", "2d", "1/3", "2/3", 0.1604], ["Sb", "2d", "1/3", "2/3", 0.4197], ["Te", "1b", 0, 0, 0.5], ["Te", "2c", 0, 0, 0.2282], ["Te", "2d", "1/3", "2/3", 0.6491], ["Te", "2d", "1/3", "2/3", 0.9218]], "relaxed_in": "r²SCAN+rVV10", "starting_structure": "a calculated one, made by putting other elements into a structure from the Materials Project or the Crystallography Open Database and relaxing it with the learned potential PET-OMat"}, "values": {"electron_frohlich_coupling": null, "electron_polaron_binding_meV": null, "electron_polaron_mass_m_e": null, "hole_frohlich_coupling": null, "hole_polaron_binding_meV": null, "hole_polaron_mass_m_e": null, "mean_longitudinal_polar_phonon_meV": null}, "ground_state": {"method": "r²SCAN+rVV10", "program": "dft", "energy_above_hull_meV_per_atom": 21, "magnetic_order": "none"}, "notes_on_the_results": {"notes": ["A polar vibration is so soft that the coupling depends on small errors in the forces. The lowest polar one lies at 16 cm⁻¹, and its kinetic energy is 51% Te and 46% Sb. Adding (2.5 meV)² to the square of each vibration's energy changes the coupling by more than our limit of 8%.", "ε∞ is 24.69 and ε₀ is 95.4, and 1/ε∞ − 1/ε₀, as a mean over directions, is 0.0289. The longitudinal polar modes that screen most lie between 11 and 22 meV. Of all this, only ε∞ counts as a value.", "Electrons, at Γ: the conductivity mass is 0.18, and α uses ⟨√m⟩² = 0.20. Summed over the polar modes, α is 0.40, and with a mean phonon of 15 meV the length √(ħ/2mω) is 35.5 Å. The polaron is bound by 6.1 meV, and its mass is 0.20. By direction and band, the masses run from about 0.14 to 0.44 or more, so one mass stands for them only roughly. None of these numbers for the electrons counts as a value, since they rest on that soft vibration.", "Holes, at Γ: the conductivity mass is 0.15, and α uses ⟨√m⟩² = 0.16. Summed over the polar modes, α is 0.36, and with a mean phonon of 15 meV the length √(ħ/2mω) is 39.5 Å. The polaron is bound by 5.5 meV, and its mass is 0.16. None of these numbers for the holes counts as a value, since they rest on that soft vibration.", "The lowest vibration at Γ, at 16 cm⁻¹, is too near zero to tell whether the crystal would distort.", "With so narrow a calculated gap, ε∞ and a light band's mass can be far off, and the polarons' values with them."]}, "run_times": {"this_property": ["r²SCAN+rVV10 finite-difference Γ-point phonons with their ground state, 2 runs (12 atoms): 9 s (144 k-points) and 16 s (441 k-points) on one H100 GPU.", "r²SCAN DFPT permittivity and Born charges with their ground state (12 atoms, 144 k-points, further k-points of its own for the field's response): 5.8 min on 4 vCPUs (Intel Xeon 6975P-C).", "r²SCAN+rVV10 single point with band energies (12 atoms, 98 k-points, bands at 56 k-points): 9 s on 16 vCPUs (AMD EPYC).", "Together these used 26 vCPU-minutes and 25 s of an H100."]}}